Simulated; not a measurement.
{"formula": "Tl2SrBe2F8", "space_group": "C2", "property": "relaxed structure and formation energy", "method": {"name": "r²SCAN+rVV10", "program": "our DFT code", "known_error": "On layered crystals in our tests, it missed measured formation enthalpies by 0.08 eV per atom and volumes by 1.9% on average; but in 131 F-rich crystals, r²SCAN+rVV10, mostly without a U, made every volume smaller than the measured one, by 6% on average. Its competing phases and elements may have used any of our builds. Put on one zero, their energies agreed within 0.13 meV per atom in nine of ten, but about one magnetic run in fifty ended in another state."}, "notes": ["A learned potential took the relaxation's first steps, and DFT finished it. No distortion of lower symmetry was looked for, except any that an order of spins or orbitals brings, so the crystal may be unstable against one.", "The values with spin–orbit coupling rest on a further run, with no atom moved. All the others leave it out. In our tests on six compounds, our DFT code and VASP differed by 0.01 eV per atom on average in the coupling's effect on the formation energy.", "The hull is built from a list of measured and predicted phases of these elements, in the same method. Most of those were relaxed by a learned potential and then loosely by DFT, which in a few left the potential's cell as it was.", "Without spin–orbit coupling, which lowers free atoms of Tl, Pb, Bi and Po, the cohesive energy is too high.", "A label such as F1 counts that element's sites, in the structure's order.", "Our list of phases has no other structure of this formula, so none was compared.", "Without spin–orbit coupling, the gap in r²SCAN+rVV10 of a halide of Tl or Pb is typically about 10% too narrow.", "With spin–orbit coupling a gap in r²SCAN+rVV10 is usually too narrow, so it needn't be nearer the real one than the gap without."], "values": {"formation_energy_eV_per_atom": -3.258, "energy_above_hull_meV_per_atom": 0, "cohesive_energy_eV_per_atom": 4.91, "band_gap_eV": 5.13, "gap_is_direct": false, "least_direct_gap_eV": 5.29, "density_g_per_cm3": 5.98, "volume_Å3_per_atom": 14.24, "magnetic_order": "none", "formation_energy_with_spin_orbit_eV_per_atom": -3.228, "band_gap_with_spin_orbit_eV": 4.79, "least_direct_gap_with_spin_orbit_eV": 4.96, "dimensions_of_bonding": 3, "is_polar": true, "nearest_neighbours_Å": {"Be–F": 1.54, "Sr–F": 2.49, "Tl–F": 2.63}, "neighbours": {"Tl": "9 F at 2.63 to 3.10 Å [1 more F at 3.25 Å]", "Sr": "8 F at 2.49 to 2.64 Å [2 more F at 3.24 Å]", "Be": "4 F (1 at 1.54, 2 at 1.55 and 1 at 1.56 Å) [BeF₄ tetrahedron, angles 105 to 112°]", "F1 and F4": "1 Be at 1.55 to 1.56 Å, 1 Sr at 2.50 to 2.51 Å and 3 Tl at 2.82 to 3.10 Å", "F2": "1 Be at 1.54 Å, 1 Sr at 2.49 Å and 2 Tl at 2.93 and 2.96 Å", "F3": "1 Be at 1.55 Å, 1 Tl at 2.63 Å and 1 Sr at 2.64 Å"}, "shortest_distances_of_other_pairs_Å": {"Sr–Be": 3.2, "Tl–Be": 3.42, "Tl–Tl": 3.54}, "lowest_mixture_of_other_formulas": [{"formula": "Tl2BeF4", "space_group": "Pnma", "share_of_atoms": 0.538, "formation_energy_eV_per_atom": -2.654, "structure_is_from": "the Materials Project"}, {"formula": "SrBeF4", "space_group": "P2_1/c", "share_of_atoms": 0.462, "formation_energy_eV_per_atom": -3.961, "structure_is_from": "the Materials Project"}], "energy_above_that_mixture_meV_per_atom": -1}, "structure": {"cell": {"a": 9.433, "b": 5.433, "c": 7.853, "beta": 113.12}, "sites": [["Tl", "4c", 0.2051, 0, 0.615], ["Sr", "2a", 0, 0.0402, 0], ["Be", "4c", 0.1041, 0.4926, 0.8141], ["F", "4c", 0.0042, 0.2722, 0.2788], ["F", "4c", 0.0124, 0.7351, 0.7695], ["F", "4c", 0.1699, 0.4359, 0.0247], ["F", "4c", 0.2377, 0.4965, 0.7471]], "relaxed_in": "r²SCAN+rVV10", "before_relaxation": {"source": "a guess, made by putting other elements into another crystal's structure, and relaxing or resizing it with learned potentials", "space_group": "C2", "cell": {"a": 9.527, "b": 5.432, "c": 7.958, "beta": 113.18}, "sites": [["Tl", "4c", 0.2063, 0, 0.6194], ["Sr", "2a", 0, 0.0391, 0], ["Be", "4c", 0.1039, 0.4921, 0.8158], ["F", "4c", 0.0044, 0.2725, 0.2775], ["F", "4c", 0.015, 0.7372, 0.7694], ["F", "4c", 0.1666, 0.4363, 0.0242], ["F", "4c", 0.2382, 0.493, 0.7523]]}}, "notes_on_the_results": {"notes": ["Through its 9 F, Tl shares faces with 2 Tl and 1 Sr, edges with 1 Tl, 3 Sr and 3 Be, and corners with 6 Tl and 3 Be. Through its 8 F, Sr shares faces with 2 Tl, edges with 6 Tl and 2 Be, and corners with 4 Be. Through its 4 F, Be shares edges with 3 Tl and 1 Sr, and corners with 3 Tl and 2 Sr.", "The formation energy is relative to hcp Tl, fcc Sr (ferromagnetic in r²SCAN+rVV10, unlike the real metal; the moments lower that metal by about 8 meV per Sr atom), hcp Be and F₂ molecules.", "The relaxed crystal is itself among the listed phases, one built by analogy with a form of K₂SrBe₂F₈.", "No moments survive from a start with parallel spins.", "The band gap is indirect, from a point near k = (0.67, 0, 0.07) to a point near k = (0, 0.68, 0). The least direct gap lies at a point near k = (1, 0.25, 0). Here k is in the reciprocal axes of the conventional cell."]}, "run_times": {"relaxation_and_ground_state": ["The learned potential PET-MAD, first guess at the structure, which DFT may not use (13 atoms): 9 s on 4 vCPUs (AMD EPYC).", "Our DFT code, r²SCAN+rVV10 single point, 2 runs (13 atoms): 8 s (30 k-points) and 23 s (60 k-points, spin-polarised) on 4 vCPUs.", "Our DFT code, r²SCAN+rVV10 relaxation, 2 runs (13 atoms): 9 s (192 k-points, 2 steps) and 11 s (60 k-points, 7 steps) on 16 vCPUs (AMD EPYC).", "Our DFT code, r²SCAN+rVV10 single point with band energies (13 atoms, 60 k-points, bands at 115 k-points): 10 s on 16 vCPUs (AMD EPYC).", "Our DFT code, r²SCAN+rVV10 single point with band energies, 2 runs (13 atoms, 60 k-points): 13 s (bands at 15 k-points) and 17 s (bands at 35 k-points) on 4 vCPUs.", "Our DFT code, r²SCAN+rVV10+SOC single point with band energies, 2 runs (13 atoms, 30 k-points): 9 s (bands at 15 k-points) and 12 s (with a search for the band edges over many further k-points) on 16 vCPUs (AMD EPYC).", "Together these used 18 vCPU-minutes."]}}